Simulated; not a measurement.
{"formula": "BaSi4O9", "space_group": "P-6c2", "property": "point defect", "of": {"defect": "interstitial Ba"}, "method": {"name": "HSE06 supercell at one k-point, with the atoms relaxed from where r²SCAN left them after a search in PBEsol, and corrected for its size, with r²SCAN's changes of energy in a larger supercell of 224 atoms", "program": "VASP 6.6.1, with our DFT code for the band gap and the permittivities, and pydefect 0.10.1 for the correction", "known_error": "This sort of defect wasn't checked systematically, but donors' levels deeper than 0.1 eV were 0.3 eV from measured ones on average, and anion vacancies' 0.5 eV; those tests had no larger supercell and no relaxation in the hybrid."}, "notes": ["Charges from +2 to 0 were calculated, in a supercell of 84 atoms whose images lie 11.3 Å apart. There, at one mean-value k-point, away from Γ, VASP relaxed nine defect structures with PBEsol, and then, with r²SCAN, the best at each charge that the defect held. A relaxation stops, often at its first step in the second functional, once it is predicted to gain under 4 meV more in the first or 8 meV in the second, and that gain is counted. One that runs out of steps may have up to 50 meV left. The size correction (after Kumagai and Oba) uses a static permittivity of 7.6 to 8.3 by axis.", "Only its likeliest places were calculated, so a lower one may have been missed. Only the nearest neighbours are listed, so longer bonds may be left out.", "The remaining notes are on the crystal's structure and ground state.", "The gap in r²SCAN is typically 20 to 30% too narrow, by our tests."], "caution": "Some of these results are doubtful; see the notes after them.", "values": {"host_band_gap_eV": 6.19, "stable_charges": null, "transition_levels": [{"charges": "+2/+1", "above_valence_band_eV": null, "below_conduction_band_eV": null}, {"charges": "+1/0", "above_valence_band_eV": null, "below_conduction_band_eV": null}]}, "structure": {"cell": {"a": 6.511, "c": 9.376}, "sites": [["Ba", "2a", 0, 0, 0], ["Si", "2c", "1/3", "2/3", 0], ["Si", "6k", 0.4544, 0.0328, 0.25], ["O", "6k", 0.4024, 0.2567, 0.25], ["O", "12l", 0.1102, 0.4395, 0.107]], "relaxed_in": "r²SCAN", "starting_structure": "a calculated one from the Materials Project"}, "ground_state": {"method": "r²SCAN", "program": "our DFT code", "energy_above_hull_meV_per_atom": 9, "magnetic_order": "none"}, "notes_on_the_results": {"notes": ["VASP then relaxed the perfect cell and four of the defect's structures in HSE06, on the same lattice. The perfect cell's atoms moved by up to 0.01 Å, which gained 0.01 eV, and the defect's structures were given the same moves beforehand. The valence-band top is the perfect cell's highest level, moved by r²SCAN's step from its k-point to the true top, and the gap of 6.2 eV is HSE06's by our DFT code.", "With r²SCAN, VASP also relaxed the states that are stable or nearly so in a larger supercell, of 224 atoms whose images lie 14.7 Å apart, and corrected them likewise. That changed their energies by −0.43 eV at +2 and −0.23 eV at +1. HSE06 wasn't run in that cell, and its energies at those charges are given the same changes. A still larger cell might move a level by up to as much again, either way.", "As the Fermi level rises through the gap, the defect's charge seems to go from +2 to +1, then 0. (+2/+1) isn't settled: at a charge of +1, the study in r²SCAN, with self-interaction taken out, traps its electron, and the hybrid binds it less than that study does, and by under 0.6 eV if at all, starting from a structure from that study. (+1/0) isn't settled: at a charge of +1, the study in r²SCAN, with self-interaction taken out, traps its electron, and the hybrid binds it less than that study does, and by under 0.6 eV if at all, starting from a structure from that study. It isn't known whether the defect can turn negative.", "Counting from the valence-band top, the study from r²SCAN's energies, in the same gap, has (+2/+1) at 5.45 eV; (+1/0) not settled. That study's energy at a charge of +1 isn't plain r²SCAN's, whose self-interaction tends to spread a carrier. The trapped electron's energy is taken from its orbital, as calculated in the same structure without that carrier.", "At a charge of +2, it has 12 O at 2.71 to 2.86 Å and 6 Si at 3.03 Å.", "The defect's own relaxation in HSE06 gained 0.01 eV at +2 and 0.02 eV at 0. With self-interaction taken out, the study in r²SCAN traps an electron 0.74 eV from the conduction-band bottom, at a charge of +1. Methods can differ by half an eV or more on such a carrier, even on one structure.", "These further numbers aren't settled. A state at a charge of +1 isn't counted, since a carrier is bound less than in r²SCAN with its self-interaction taken out. If it is counted, then by HSE06's own states, at +2, +1 and 0, (+2/+1) lies 0.34 eV below the conduction-band bottom, and (+1/0) lies 1.38 eV inside the conduction band. The energy of so spread an electron depends on the cell. At its one k-point, the perfect crystal's lowest empty level lies 0.44 eV above the conduction-band bottom, and the electron gains up to 0.13 eV by exchange with itself.", "HSE06 often makes so wide a gap too narrow, by a few tenths of an eV or, in the widest, by over 2 eV, so levels may lie further from one edge or both than is given, and one just inside the true gap may be missed."]}, "run_times": {"this_property": ["Our DFT code, r²SCAN single point (28 atoms, 48 k-points): 16 s on 4 vCPUs (Intel Xeon 6975P-C).", "Our DFT code, HSE06 single point with band energies (28 atoms, 18 k-points, bands at 2 k-points): 70 s on 16 vCPUs (AMD EPYC).", "Our DFT code, r²SCAN single point with band energies (28 atoms, 75 k-points, bands at 4 k-points): 17 s on 4 vCPUs (AMD EPYC).", "Our DFT code, r²SCAN DFPT Γ-point phonons, permittivity and Born charges with their ground state (28 atoms, 48 k-points, further k-points of its own for the field's response): 5 s on one H100 GPU.", "pydefect, finite-size charge corrections, 20 runs: 2 to 6 s each on 4 vCPUs, summing to 53 s.", "Its runs, timed or not, include those on the perfect crystal, and the semilocal search for the defect's structures."]}}